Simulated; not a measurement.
{"film": "amorphous In–Sn oxide (In:Sn = 1:1)", "defect": "one added H", "series": "Added H atoms in amorphous In–Sn oxide (In:Sn = 1:1), from site to site", "method": "Plane-wave PAW DFT in our DFT code, at the one k-point (¼, ¼, ¼) and at the film's own fixed lattice. r²SCAN found the structures, with the middle of a smooth cutoff at 330 eV in the searches and then at 540 eV. HSE06, DD-PBE0 and HISS are single points at those structures, at 510 eV. DD-PBE0 has 1/ε∞ = 0.252 of exact exchange, by the film's calculated ε∞, and HISS is a double range-separated hybrid. An even number of electrons was relaxed without spin, and then tested for a lower magnetic state in r²SCAN, but in the hybrids only at saddles with a narrow gap. \"HSE06, relaxed\" is no single point, but has each structure converged again in HSE06. At each charge DFT relaxed starting structures about the site, and for a full shell that stayed there a learned potential proposed more. The lowest form at the site was taken, which needn't be the lowest in the cell. Where hops were searched, it then settled, step by step, into any lower minimum that it reaches with its electrons kept, either over less than 0.2 eV or, if that minimum is no hop away, by a way no higher than its lowest hop. Values are for the settled form unless they say otherwise. H was searched throughout one sphere, of radius 3.5 Å about an O, so its forms lie at different places. At +1 it's a hydroxyl. At −1 it was searched as H⁻ on metal, and separately as a hydroxyl beside two electrons that metals trap within 4.2 Å of the H, and a level takes the lower of those in each method unless it says otherwise. That second search mostly began by drawing two metals together as the O between them made way, or by making room for a lone pair on any Sn, Sb or Ge. It had no learned potential, hops or settling, so how fast its form arises is unknown, and charge 0 wasn't started from it. A formation energy has the Fermi level at the conduction edge, counts O from ½O₂ and H from ½H₂ at rest, and has Kumagai and Oba's correction for a charge's images. A level (q/q′) is the Fermi level at which those charges tie. Levels are counted from the same method's conduction edge in the perfect cell, with its atoms at rest, so a negative one is in the gap and a positive one in the band. That edge is at Γ, from a 2×2×2 mesh. Electrons that spread over more than a quarter of the atoms are the band's, and give no value. Atoms' shares and charges, lengths and harmonic wavenumbers are r²SCAN's. A free energy adds the ideal gas and three modes for each atom that comes or goes, and no other change in the film's vibrations or edges. To see whether the glass itself had relaxed, each full shell's form was undone, with any missing O put back in the best of up to 25 holes. A form one hop away wasn't, and may include such a gain. It's the end of one of the lowest few hops, and others may end lower. A metal counts as bonded to O and to H within 2.65 and 2.45 Å for In and 2.6 and 2.35 Å for Sn. A bond to O is broken or made if it passes that by 0.15 Å on both sides. Coordinates are in Å from the O, the vacant site, the H or the middle of two H.", "film's_making": "The film is modelled by 6 cubic and periodic cells of 154 atoms, with no surface and no hydrogen of their own. They're fully oxidised (In at +3, Sn at +4), so no cation dopes them, and they have no carriers. A learned potential cooled each from a melt, at 30 K/ps from 1,900 to 700 K, at no pressure. Its cations began mixed at random, and cells so small can't show whether they would separate. 1 more of this film's cells was dropped for beginning to crystallise. r²SCAN relaxed the cells to zero pressure, though a cube keeps a shear stress, mostly of 1 to 2 GPa, and aged them: it put a vacancy (neutral, and +2) or a proton at each O, or a hydride beside each metal atom, relaxed, undid that and relaxed again, and kept forms that were over 0.04 eV lower with no O–O or metal–metal bond. A wider search can still find lower ones. A sputtered or ALD film isn't made so, and its structure may differ.", "known_errors": "A random sample of defects was repeated, across some tens of amorphous oxides of In or Sn with various other cations. At the same structures, 34 r²SCAN levels differed in VASP by 0.03 eV, and 70 formation energies by 0.05 (root mean squares; 2 and 4% of the gap). From each method's conduction edge, 136 levels lay on average 0.53 eV higher in r²SCAN than in the RPA with G₀W₀'s edge, and 0.38 higher in HSE06 (20 and 14% of G₀W₀'s gap). DD-PBE0's and HISS's differed from the RPA's by 2 and 4% of it (root mean squares), though their gaps are 19 and 23% wider. None of those was a one-electron level, or that of a hydroxyl's own search. At 16 sites in ten oxides with other cations than In, Ga and Zn, about 50% more starts were added to r²SCAN's search for a hydroxyl at −1. Fourteen kept their energy within 0.05 eV. One came out 0.09 eV higher, and one 0.74 lower, which lowers its level by about a third of r²SCAN's gap. The following tests are of the same methods in amorphous In–Ga–Zn oxides. At 34 sites r²SCAN's search was repeated with twice the effort and another seed. Of their 60 forms, 49 kept their energy within 0.05 eV. Seven came out lower, by up to 0.4 eV (about 30% of r²SCAN's gap), and four higher, by up to 0.75. Forms in five compositions were relaxed again in cells eight times as large, in r²SCAN at the lower cutoff and with no new search. Some bare vacancies then gave their electrons to the band, and fell by 0.4 to 1.5 eV (30% of r²SCAN's gap or more), so the small cell can hold forms that a film wouldn't. They were all three neutral ones whose filled level lay within 0.3 eV of the conduction edge, three of 13 from there to 0.7, and seven of nine at +1 within 0.6, but none of 13 deeper forms. With electrons kept at the defect, 39 levels moved by 0.05 eV (root mean square; 4% of that gap), and 81 formation energies by 0.06, but 20 others, in which more than five atoms move over 0.5 Å, by 0.18 (15%). Those tests were made before the hydroxyl was searched at −1. With about twice the starts its energy stayed within 0.05 eV at 17 of 24 sites, fell at six, by up to 0.3 eV (about 25% of r²SCAN's gap), and rose at one, by 0.4. A site then also starts from the whole cell's other minima, which lowered about one in eight, by a median of 0.3 eV and up to 1.2. Others may be missed by as much. In cells eight times as large, 20 forms with two electrons trapped beside one H were relaxed again too. Five of the nine whose filled level lay over r²SCAN's conduction edge or within 0.3 eV of it gave them to the band, but none of 11 deeper ones. With their electrons kept, their levels moved by 0.05 eV (root mean square; 3% of r²SCAN's gap). With the hydroxyl, 13 r²SCAN levels differed in VASP by 0.02 eV (2% of the gap), and 11 lay on average 0.57 eV over the RPA's, HSE06's 0.36 over, DD-PBE0's 0.04 under and HISS's 0.06 over (19, 12, 1 and 2% of G₀W₀'s gap). The correction for images puts its whole charge at the H, which by a model of two point charges lowers its level by about 0.02 eV.", "lab_check": "Nothing that this method gives for defects in this film has been checked against measurements. Against six measured amorphous oxides with Sn or Mg, HSE06's gaps were on average 31% too narrow, and HISS's and DD-PBE0's 12 and 15% off (root mean squares). What follows is of the same method in oxides of In, Ga and Zn alone. We found no measured thermodynamic level or formation energy of this defect in an amorphous film, so those and their trends with composition are unchecked. r²SCAN and HSE06 make H a shallow donor in crystalline ZnO, In₂O₃ and β-Ga₂O₃, as H or muonium is observed to be, while DD-PBE0 and HISS put its (+1/−1) level 0.3 eV under β-Ga₂O₃'s conduction edge. In dense amorphous InGaZnO₄ each method makes the lowest H⁺ stabler than the lowest H⁻ up to the conduction edge, in all eight cells, and in HSE06 no neutral atom was stable at any of 58 sites, as measured carriers and muons imply. A hydroxyl beside two trapped electrons, which was searched after that check, is stabler than the cell's lowest H⁺ at the edge in one of them in DD-PBE0 and HISS, and in none in r²SCAN or HSE06. With no bar set, H⁻'s filled level there (at the 50 or so sites where it stood out from the valence band) was on average 27% shallower in HSE06 than a measured state that grows with H but may be OH's, and 3 to 6% deeper in HISS and DD-PBE0. Five of hydrogen's harmonic wavenumbers in crystalline ZnO and In₂O₃ were 5.3% from measured ones in r²SCAN (root mean square, with the stretches' anharmonicity taken out), which just misses our bar of 5%. HSE06's gap of amorphous InGaZnO₄ is 21% under measured ones, and DD-PBE0's and HISS's are 8 to 9% over.", "cell": {"atoms": "In28 Sn28 O98", "side_Å": 12.62, "film's_density_g/cm³": 6.7}, "site": "cell 2, site 64, an O that was chosen at random, apart from its cell's others", "cell's_gap_eV": {"r²SCAN": 0.89, "HSE06": 1.88, "DD-PBE0": 2.6, "HISS": 2.84, "HSE06, relaxed": 1.97}, "calculated_static_permittivity_in_the_correction": 15.3, "charges": [{"charge": "+1", "starting_structures": "57, of which 15 went to another place or bonding", "hydrogen_is": "a hydroxyl", "hydrogen": [{"nearest_O_Å": 0.974, "next_O_Å": 1.92, "between_those_O_Å": 2.55, "nearest_O's_metals": "In at 2.10 Å (6 O), Sn at 2.34 Å (6 O), In at 2.35 Å (6 O)", "Bader_charge_e": 0.61}], "from_the_chosen_site_Å": 1.93, "film's_change": {"furthest_move": "O by 0.34 Å"}, "atoms_within_3.5_Å_xyz": "H 0.00 0.00 0.00; O 0.29 -0.82 0.44; O 0.54 0.35 -1.81; O -2.22 -0.69 -0.68; In 1.77 -1.29 -1.31; In -0.31 -0.74 2.46; O -1.74 1.88 -0.83; Sn -1.31 -2.41 -0.18; O -1.75 0.95 2.04; In -1.62 0.37 -2.37; O 2.79 1.04 0.32; O 0.31 -2.82 -1.29; Sn -3.00 0.92 0.40; O -1.73 -2.15 1.75; O 1.58 0.12 2.94; O 2.90 -1.85 0.44", "H's_wavenumbers_cm⁻¹": [3586, 904, 794], "formation_energy_eV": {"r²SCAN": -1.86, "HSE06": -1.74, "DD-PBE0": -1.44, "HISS": -1.41, "HSE06, relaxed": -1.69}, "of_which_the_images'_correction_in_r²SCAN_eV": 0.1, "to_add_for_a_free_energy_eV": {"for its H, against 0.05 bar of H₂": {"250 °C": 0.57}}}, {"charge": "0", "searched_without": "any start from the hydroxyl beside trapped electrons, which with one electron may be a form too, and the lowest", "starting_structures": "2, of which 2 gave electrons to the conduction band", "no_form": "r²SCAN found none here, and the hybrids weren't tried."}, {"charge": "−1", "searched_as": "H⁻ on metal", "starting_structures": "45, of which 23 gave electrons to the conduction band and 2 went to another place or bonding", "hydrogen_is": "H on metal", "hydrogen": [{"nearest_O_Å": 2.232, "its_metals": "Sn at 1.75 Å (5 O), In at 2.07 Å (5 O)", "Bader_charge_e": -0.4}], "from_the_chosen_site_Å": 3.24, "film's_change": {"furthest_move": "O by 1.28 Å", "move_over_0.5_Å": "3 O", "bonds_broken": "4 Sn–O", "bonds_made": "2 Sn–O"}, "atoms_within_3.5_Å_xyz": "H 0.00 0.00 0.00; Sn -0.74 0.16 1.58; In -1.39 -0.73 -1.35; O 2.13 -0.65 0.01; O -0.56 1.17 -1.92; O -0.40 -2.41 -0.47; O -2.35 -0.72 0.65; O 0.98 1.08 2.17; O -1.63 1.90 1.10; In 2.39 1.30 0.63; O -0.28 -1.84 2.26; In 1.50 -2.26 1.21; In -0.84 2.89 -0.54; O 1.25 2.92 0.04; O 1.97 -0.76 -2.72; Sn 1.11 1.12 -3.10", "H's_wavenumbers_cm⁻¹": [1763, 1047, 724], "highest_filled_Kohn–Sham_level_with_over_8%_on_H,_where_near_or_over_the_valence_edge_eV": {"r²SCAN": -0.56, "HSE06": -1.36, "DD-PBE0": -2.06, "HISS": -2.18, "HSE06, relaxed": -1.41}, "formation_energy_eV": {"r²SCAN": 2.14, "HSE06": 1.85, "DD-PBE0": 1.53, "HISS": 1.23, "HSE06, relaxed": 1.81}, "of_which_the_images'_correction_in_r²SCAN_eV": 0.05, "to_add_for_a_free_energy_eV": {"for its H, against 0.05 bar of H₂": {"100 °C": 0.34}}}, {"charge": "−1", "searched_as": "a hydroxyl beside two trapped electrons", "starting_structures": "127, of which 100 gave electrons to the conduction band, 4 trapped their charge elsewhere in the film and 3 went to another place or bonding", "hydrogen_is": "a hydroxyl", "hydrogen": [{"nearest_O_Å": 1.002, "next_O_Å": 1.57, "between_those_O_Å": 2.54, "nearest_O's_metals": "Sn at 2.04 Å (6 O), In at 2.13 Å (5 O)", "Bader_charge_e": 0.64}], "trapped_electrons": {"of_the_highest_filled_level": "Sn with 3 O has 18% (and gains 0.72 e), In with 5 O has 15% (and gains 0.45 e)", "closest_of_those_metals": "Sn–In at 2.62 Å, against 3.50 in the perfect film"}, "from_the_chosen_site_Å": 3.24, "film's_change": {"furthest_move": "Sn by 1.29 Å", "move_over_0.5_Å": "1 Sn and 9 O", "bonds_broken": "2 In–O and 5 Sn–O", "bonds_made": "3 In–O and 2 Sn–O"}, "atoms_within_3.5_Å_xyz": "H 0.00 0.00 0.00; O 0.48 0.72 0.50; O -0.41 -1.41 -0.55; Sn 2.44 0.25 0.14; In -0.36 0.72 2.45; O -0.82 2.06 -1.67; O 2.02 -1.50 1.24; O 2.24 -0.72 -1.58; Sn 0.84 -2.77 0.13; O -1.68 -0.93 2.19; Sn -2.51 1.05 -1.48; O -3.24 0.56 0.30; O -1.44 2.35 1.84; Sn -1.37 -2.35 -2.03; O 2.56 1.91 -1.24", "H's_wavenumbers_cm⁻¹": [2979, 1225, 931], "trapped_electrons'_Kohn–Sham_level_eV": {"r²SCAN": -0.27, "HSE06": -0.86, "DD-PBE0": -1.54, "HISS": -1.47, "HSE06, relaxed": -1.01}, "formation_energy_eV": {"r²SCAN": 0.75, "HSE06": 0.24, "DD-PBE0": -0.07, "HISS": -0.4, "HSE06, relaxed": 0.21}, "of_which_the_images'_correction_in_r²SCAN_eV": 0.06, "relaxed_at_+1,_in_r²SCAN_at_the_lower_cutoff": {"over_the_form_given_at_+1_eV": 1.57, "film's_furthest_atom_from_its_first_place_Å": 1.02}}], "level_(+1/−1)_from_the_conduction_edge_eV": {"r²SCAN": 1.31, "HSE06": 0.99, "DD-PBE0": 0.68, "HISS": 0.51, "HSE06, relaxed": 0.95}, "that_level_with_each_form_at_−1_eV": {"searched as H⁻ on metal": {"r²SCAN": 2.0, "HSE06": 1.8, "DD-PBE0": 1.49, "HISS": 1.32, "HSE06, relaxed": 1.75}, "searched as a hydroxyl beside two trapped electrons": {"r²SCAN": 1.31, "HSE06": 0.99, "DD-PBE0": 0.68, "HISS": 0.51, "HSE06, relaxed": 0.95}}, "stable_charge_at_the_conduction_edge,_before_any_hop": {"r²SCAN": "+1", "HSE06": "+1", "DD-PBE0": "+1", "HISS": "+1", "HSE06, relaxed": "+1"}, "those_methods_agree_on_it": true, "repeats": [{"method": "Exact exchange with RPA correlation in our DFT code, on r²SCAN's orbitals, with a screening cutoff of 200 eV and at the same k-point and structures. The program warns of so coarse a mesh, but in one InGaZnO₄ cell a 2×2×2 one moved a level and two barriers by under 0.01 eV (about 1% of a barrier). The gap and the edge are G₀W₀'s, on r²SCAN, with a 2×2×2 mesh and a screening cutoff of 100 eV, and the images' correction is r²SCAN's.", "cell's_gap_eV": 2.12, "level_(+1/−1)_with_the_first_form_at_−1,_from_the_conduction_edge_eV": 1.4}], "notes": ["In the first form at −1, the film doesn't go back once the defect is undone, but in r²SCAN stays 0.60 eV over where it began.", "In the second form at −1, in r²SCAN, the highest filled level lies over the conduction edge or within 0.3 eV of it, so in a larger cell the band may take its electrons.", "In the second form at −1, the film doesn't go back once the defect is undone, but in r²SCAN stays 0.20 eV over where it began."], "note_on_the_runs": "A run of rough relaxations has up to four, with the time of all and the steps of the longest.", "run_times": ["rough r²SCAN relaxations of a search, in our DFT code, 66 runs (154 to 155 atoms): 98 to 2,131 s each on 4 vCPUs (AMD EPYC, Intel Xeon).", "relaxations with a learned potential, and not DFT, 2 runs (155 atoms): 7 to 10 s each on one shared H100.", "r²SCAN relaxation and single point, in our DFT code, 6 runs (154 to 155 atoms): 128 to 496 s each on 8 vCPUs (AMD EPYC, Intel Xeon).", "single points in HSE06, DD-PBE0, HISS, with the search for lower states, in our DFT code, 4 runs (154 to 155 atoms): 35 to 47 s each on one H100.", "HSE06 relaxation and single point, in our DFT code, 4 runs (154 to 155 atoms): 21 to 29 s each on one H100.", "r²SCAN force constants by finite differences, in our DFT code, 3 runs (155 atoms): 168 to 969 s each on 8 vCPUs (AMD EPYC, Intel Xeon).", "the molecule H₂ in each method, in our DFT code (2 atoms): 55 s on one H200.", "single point with r²SCAN, then GW, in our DFT code (154 atoms): 37 s on one H100.", "single point with r²SCAN, then the RPA, in our DFT code, 2 runs (155 atoms): 79 to 86 s each on one H100.", "single points in r²SCAN, HSE06, DD-PBE0, HISS, with the search for lower states, in our DFT code (154 atoms): 115 s on one H100.", "single points in HSE06, with the search for lower states, in our DFT code (154 atoms): 40 s on one H100."]}